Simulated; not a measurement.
{"formula": "LiSiS2", "space_group": "P2/m", "property": "refractive index and optical absorption", "method": {"name": "r²SCAN by independent particles, moved to HSE06's gap, without excitons, local fields, phonons or spin–orbit coupling", "program": "dft", "known_error": "In our tests on 54 crystals with direct gaps over 1.2 eV, it missed the refractive index measured below the gap by 3% on average, while Abbe numbers were about a quarter too high, and absorption near the edge was often only half the measured."}, "notes": ["The onsets share the error of HSE06's gap. In our tests on 150 semiconductors to which it gave 1 to 4 eV, HSE06 missed the measured gap by 0.3 eV on average, and was up to about 1 eV too narrow in ionic ones.", "Coordinates of k are in the reciprocal axes of the conventional cell.", "The remaining notes are on the crystal's structure and ground state.", "The gap in r²SCAN is typically 20 to 30% too narrow, by our tests."], "structure": {"cell": {"a": 6.269, "b": 3.453, "c": 6.95, "beta": 94.5}, "sites": [["Li", "1a", 0, 0, 0], ["Li", "1c", 0, 0, 0.5], ["Si", "2n", 0.4646, 0.5, 0.3339], ["S", "2m", 0.3558, 0, 0.7652], ["S", "2n", 0.14, 0.5, 0.2539]], "relaxed_in": "r²SCAN", "starting_structure": "a calculated one from the Alexandria database"}, "values": {"refractive_index_at_long_wavelengths": 2.27, "electronic_permittivity": 5.15, "refractive_index_at_589_nm": 2.36, "refractive_index_at_589_nm_by_polarisation": {"perpendicular to the ab plane": 2.22, "along b": 2.4, "along a": 2.46}, "birefringence_at_long_wavelengths": 0.217, "birefringence_at_589_nm": 0.239, "abbe_number": 19, "onset_of_direct_absorption_at_1_per_μm_eV": 3.25, "onset_above_band_gap_eV": 0.34, "onset_of_direct_absorption_at_10_per_μm_eV": 4.51, "direct_absorption_at_589_nm_per_μm": 0, "efficiency_of_an_ideal_solar_cell_0.5_μm_thick_by_direct_absorption_percent": 2.3}, "ground_state": {"method": "r²SCAN", "program": "dft", "energy_above_hull_meV_per_atom": 32, "magnetic_order": "none"}, "notes_on_the_results": {"notes": ["Every transition is moved up by 0.58 eV, which makes the least direct gap 2.92 eV, as in HSE06. That is also its band gap.", "The transition across r²SCAN's least direct gap, at a point near k = (0.06, 0, 0.21), is forbidden or nearly so: its Kane energy 2|p|²/m is under 0.01 eV. No transition at that point up to 3.0 eV higher has a mean Kane energy of 1 eV.", "Direct absorption that is under 1 per μm, but can still matter in a thick piece, begins at the least direct gap of 2.92 eV.", "Some polarisation reaches 1 per μm at 3.23 eV, and at 3.69 eV all of them do, a spread of 0.46 eV. The first polarisation lies at 38° from a and the last at 45° from a, 83° apart.", "Up to 10 eV, the mean ε₂, smoothed by 0.1 eV, has a peak of 11 at 6.9 eV.", "Sunlight (AM1.5G) offers 2.3 mA/cm² above the band gap of 2.92 eV, of which a film 500 nm thick on a mirror, with no reflection at its front, absorbs 1.0. With only the radiative loss of a perfect absorber with that gap, a film's efficiency would be 2.3%."]}, "run_times": {"this_property": ["HSE06 single point with band energies (8 atoms, 72 k-points, bands at 7 k-points): 12 s on 16 vCPUs (Intel Xeon).", "r²SCAN single point with independent-particle optics (8 atoms, 120 k-points, 60-point k-mesh for the optics, 49 bands, k·p interpolation between the k-points): 14 s on 4 vCPUs (AMD EPYC).", "r²SCAN single point with independent-particle optics (8 atoms, 120 k-points, 1 k-point for the optics, 14 empty bands): 4 s on 4 vCPUs (AMD EPYC).", "Together these used 4.4 vCPU-minutes."]}}